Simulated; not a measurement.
{"formula": "Nb6NiRu5", "space_group": "C2/m", "property": "optical response and colour of a metal", "method": {"name": "r²SCAN", "program": "dft", "known_error": "In our tests on 21 metals, its reflectance near 633 nm missed the measured one by 4 percentage points in the median, but by 19 to 28 in copper, TiN and AuAl₂, and in an earlier test by 38 in VN."}, "notes": ["The spectrum is that of independent particles, without local fields or spin–orbit coupling. The free electrons' damping isn't calculated, but taken as 0.1 eV. The transitions between bands are smeared by 0.1 eV, and their lifetimes, which would smooth peaks and dips, are left out.", "A reflectance is a flat surface's at normal incidence, and the colour is that of its mirror reflection in daylight. They and ε are means over polarisations. The film is free-standing and has that mean ε, and the sunlight is AM1.5G. The sphere is far smaller than the wavelength, and a value for a range is a mean over photon energy.", "The lowest plasmon is taken as the first energy at which ε₁ rises through zero with an ε₂ under 2, or under 5 if that zero is sharp. The strongest peak of energy loss can lie far higher. Over 8 eV ε₁ often grazes zero, so the plasmon can be many eV wide, and another zero could have counted. Its energy hasn't been tested against measurement."], "structure": {"cell": {"a": 13.604, "b": 6.112, "c": 4.547, "beta": 100.3}, "sites": [["Nb", "4g", 0, 0.2464, 0], ["Nb", "8j", 0.1598, 0.2515, 0.6996], ["Ni", "2c", 0, 0, 0.5], ["Ru", "2d", 0, 0.5, 0.5], ["Ru", "4i", 0.1705, 0, 0.2143], ["Ru", "4i", 0.3233, 0, 0.7921]], "relaxed_in": "r²SCAN", "starting_structure": "a calculated one from the Alexandria database"}, "values": {"unscreened_plasma_energy_of_free_electrons_eV": 3.32, "least_unscreened_plasma_energy_over_polarisations_eV": 2.95, "polarisation_of_plasmon_and_onset": "in the direction in which the crystal conducts best", "lowest_plasmon_eV": 12.29, "interband_onset_eV": null, "reflectance_percent": {"450 nm": 60, "550 nm": 60, "633 nm": 63, "650 nm": 63}, "permittivity_at_633_nm": {"ε1": 1.9, "ε2": 38}, "interband_ε2": {"0.5 eV": 107, "0.75 eV": 60, "1 eV": 46, "1.25 eV": 42, "1.5 eV": 42, "2 eV": 37, "3 eV": 28, "5 eV": 15}, "colour_CIELAB": {"L*": 82, "a*": 1, "b*": 1, "C*": 1}, "sunlight_absorbed_by_an_opaque_piece_percent": 36, "daylight_through_a_10_nm_film_percent": 12, "width_of_hyperbolic_range_eV": 0.0, "absorption_of_a_small_sphere_in_water_um2_per_um3": {"400 to 700 nm": 8.1, "700 to 1350 nm": 3.3}, "mean_interband_ε2_from_800_to_2500_nm": 53}, "ground_state": {"method": "r²SCAN", "program": "dft", "energy_above_hull_meV_per_atom": 67, "magnetic_order": "none"}, "notes_on_the_results": {"notes": ["The free electrons' plasma energy is 3.32 eV (3.6 at 8° from c, 3.4 along b and 3.0 nearly perpendicular to the bc plane). The plasmon is given for light polarised in the direction in which the crystal conducts best. That polarisation's ε₁ first rises through zero at 1.13 eV, but with an ε₂ of 43 that is too damped to count as a plasmon. The lowest zero that is sharp, or has little loss, is the plasmon at 12.29 eV.", "For light polarised in the direction in which the crystal conducts best, the ε₂ of the transitions between bands is already over 1 at 0.3 eV, the lowest energy that is looked at, so no onset is given. A clear window, in which it stays under 1 just above the plasmon, is looked for only where the plasmon lies under 5 eV.", "At 633 nm, by axis, ε is −6.2 + 44i at 18° from a, 2.6 + 36i along b and 9.2 + 36i at 28° from c. Depending on the polarisation, the reflectance runs from 59 to 68%, a contrast of 8 points by the unrounded values.", "The absorption of a small sphere of it in water has no strong, clear peak between 0.5 and 5 eV, but rises to 33 μm² per μm³ by 5 eV. The sphere's plasmon needs ε₁ near −3.5 and a small ε₂.", "From 1.67 eV to 3.12 eV, ε₁ is negative for one polarisation and positive for another, and that is the widest of several such stretches. But to count as hyperbolic it has to be larger in size than ε₂ in both, and no such range is 0.05 eV wide. Within that stretch it comes nearest at 2.04 eV, where ε is −6.8 + 39i at 15° from a and 6.9 + 35i at 26° from c."]}, "run_times": {"this_property": ["r²SCAN single point with independent-particle optics (12 atoms, 360 k-points, 180-point k-mesh for the optics, 206 bands, k·p interpolation between the k-points): 1.9 min on 16 vCPUs (Intel Xeon)."]}}